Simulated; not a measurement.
{"film": "Rh", "face": "Rh(111)", "precursor": "Rh(CH2CHCH2)3", "co_reactants": ["N2O"], "about": "A calculated cycle of thermal atomic layer deposition (ALD), in growth on one face of the film itself, so it says nothing of nucleation on another material. Its values are calculated, and use a measurement only where they say so. The precursor and the process may never have been tried, and volatility wasn't calculated. * marks an adsorbed species, (g) a gas and (s) a solid. Formulas show which atoms are joined, and no multiple bonds.", "caveat": "In rev-vdW-DF2's tests of this slab with Cl, CO and an adatom, a finer k-mesh than the energies' moved an energy of adsorption by up to 0.01 eV (0.6%), a wider cell (where the site was the same) by 0.04 eV (2.1%), and more held layers by 0.06 eV (3.0%), where the percentages are of those energies' mean size. The clean slab has no moment in rev-vdW-DF2, but r²SCAN+rVV10 has a magnetic state that is 3 meV an atom lower, which isn't used.", "series": ["Thermal ALD on Rh(111) with N2O, in which the metal's precursor changes", "Thermal ALD on Rh(111) from Rh(CH2CHCH2)3, in which the co-reactant changes", "Thermal ALD from Rh(CH2CHCH2)3 and N2O, in which the film or its face changes"], "conditions": "Rh(CH2CHCH2)3 at 10 Pa for 2 s, then N2O at 100 Pa for 10 s, each followed by 5 s in vacuum.", "method": {"slab": "The slab was cut from the crystal at rev-vdW-DF2's lattice (a = 3.811 Å), and is 6.6 Å thick, with its lowest 50% of atoms held.", "dft": "Plane-wave PAW DFT in our DFT code. Each adsorbed fragment and each step was calculated alone on a slab about 11 to 14 Å wide. Learned potentials proposed poses and paths, and rev-vdW-DF2 gave the structures and the adsorbates' harmonic vibrations. r²SCAN+rVV10, optB88-vdW and RPBE are single points on those. optB88-vdW is close kin to rev-vdW-DF2, so their agreement shows little. RPBE has no dispersion, and can leave a molecule unbound on those structures, which acts as a false barrier to its landing, so its kinetics means little for bulky precursors.", "network": "The steps were listed by rule: the loss of each ligand, the scissions of small fragments, chosen transfers of H and of ligands, and the ways to volatile products. A step outside that list may be faster. A metal complex or silane that any of our cycles doses is taken only in the pose in which it lands, even where a step makes it on the face. Some have a form that is lower by 0.2 to about 2 eV, so such a step can be far too slow. A larger ligand breaks down only by the one or two routes that a rough search with the learned potential PET-MAD found easiest, and takes H in one order. That choice matters: for one Ru precursor, adding other cycles' carbon fragments cut the growth 7 to 600 times, and the precursor's own deposition thousands of times.", "rates": "Harmonic transition-state theory, on the adsorbates' own modes less a saddle's lowest, with those under 50 cm⁻¹ raised to that, and ideal gases with their full entropy. There's no tunnelling, and equivalent paths count once. Diffusion and a molecule's landing in its adsorbed state are assumed to have no barrier. An atom joins or leaves a solid, with no barrier, as a bare adatom. On a flat face a lone one usually lies well above the solid, so the last ligand may leave more easily at a real step or island. A metal atom can also do so with one of the face's O, as at a kink, and in a further run with one halogen. Either can give etching, which may or may not be real. Where DFT's layers of a compound film's own elements, or of Al or Zn, gather into islands, atoms also pass straight between those and the solids, which can speed etching as well as growth, though a step's values are a lone adatom's. Other atoms first have to leave theirs.", "simulation": "Our own mean-field rate equations, with 15 sites a nm² and nothing fitted to measurements, ran from the clean face for up to 100 cycles. Residues can go on building up for thousands, so even a growth that isn't marked as still changing may later fall, or stop. By-products never return, one with a metal, Si or B but no C or H leaves no faster than its vapour pressure in that functional allows (where it isn't also a reactant, and the calculated solids and 100 Pa of O2 can make it up; RPBE's is often many powers of ten above the others', and can give false etching), and the face keeps its structure. In a cycle, residues stay on top and block the face, and a solid that their chemical potentials favour is only noted. The precursor was also run by itself, on the steps that all its cycles on this face share, and once more with its metal's carbides, nitrides, oxides and phosphides free to grow and one atomic layer of the film within reach. Any carbon of its own can also become graphite, with no barrier, in a third such run, and in no other. In those three its own O, and its N except on a nitride, are crowded as its other fragments are. No other solid has a surface of its own, so the model can miss the growth of an oxide that ends a real window. The cycles ended sooner only where they repeated exactly, or were very slow to integrate. Any others are marked as still changing if their deposit varied by over 5% plus 0.005 atoms a nm² in the last 30, unless they swing. A swing's mean can depend on the time steps. Bare foreign adatoms that are under 1e-20 a site name no solid, unless the face also holds islands of them, or bare carbon chains.", "crowding": "A fragment's binding weakens as in DFT's layers of it, or of one with the same two or more atoms other than H, and steeply beyond the densest, which a small cell can make too sharp for a large ligand. Any other, and NH3, is raised by the layer's spreading pressure times its van der Waals footprint, and if it's volatile by at most its binding. Any attraction in DFT's layers is left out, unless single atoms gather into islands. A gas with a calculated vapour pressure counts as volatile above 1e-4 Pa, a sharp switch that can itself start or stop the growth. Only this cycle's own layers lend their curves, so another cycle on this face may crowd the same fragment differently. A molecule that may lie on top of the layer takes almost no room, so one that evaporates slowly can pile up past a layer. A metal complex's saddle is raised as its reactants are, and any other by the mean of its two sides. There are no hydrogen bonds between unlike species, so NH3 and H2O are hindered too much. In 5678 of our rev-vdW-DF2 calculations of a fragment or a saddle in a layer of another, made after this rule was chosen, the mean rise was 0.52 eV, and 0.80 eV by this rule, whose mean error was 0.50 eV (77% of the rises' mean size). 40% of those layers were of O, CO, Cl or F, and 75% on pure metals. A full layer can jam, since a step's products need their whole size in it, which can give a false lack of growth. Growth can be very sensitive to those sizes: making one residue 7% smaller cut one cycle's a hundredfold, and giving fragments that differ only in H their own sizes, in place of one, moved some onsets by over 200 K, in several functionals alike. The model also assumes that H crowds only H, that bare metal atoms crowd only each other, that a co-reactant's own O, N, halogen, Si, B, Al or Zn species crowd only each other (but for O beside a halide or oxide precursor), and that all the rest crowd each other. In DFT's layers those groups do crowd each other. The assumption stands in for a real layer's defects and for reactions on top of it, so the groups' amounts can add up to more than a real face holds. One further run has a single group. Where a layer was calculated in two cells, and its lone fragment binds more strongly in the wider one than in the narrower, that gain is left out, as is any smaller repulsion."}, "checks_against_measurements": ["This model missed our pass mark against published processes (70% of each outcome right, and temperatures within 50 K, better than guessing their median and 75% in order). So did an earlier version, whose cases guided its changes. It ran at its own doses, on flat faces, and is fitted to no case, but wasn't built blind to any. Growth counted, self-limited or not, at any temperature that the paper tried, unless one foreign solid stayed favoured. The figures are rev-vdW-DF2's. Its new cases are too few for a pass. Of 6 processes that grew the metal, it grew it in 3, but all of those are just old cases with one more dose. In 6 that grew an oxide or a nitride, it grew no metal, but nothing else either. For 7 precursors, its temperatures of decomposition were a mean 219 K from the published ones (42% of the absolute temperature; +162 K with its sign), or 120 K (23%; +40 K) if their carbon can become graphite, against 85 K for guessing their median. Many of the published ones are only upper bounds, and one is disputed. On the old cases, which are no test of the changes, it grew the metal in 19 of the 24 that did (RPBE in 4, and rev-vdW-DF2 in 2 if every adsorbate crowds every other), and wrongly in 3 of the 11 that didn't. It was off by 78 K (16%; +58 K) in 18 lowest reported temperatures of growth, against 47 K for guessing, and by 267 K (50%; +255 K) in 8 of decomposition, or 126 K (24%; +37 K) with graphite, against 86 K. Temperatures outside 50 to 650 °C count as those ends, and without graphite 9 of the 15 precursors didn't decompose below 650 °C. Most of the processes that grew the metal burn the ligands of Ru, Rh or Ir, and none confirms the model's growth from a chloride, or of a silicide or an aluminide.", "Against the tabulated enthalpies of 26 whole reactions of 12 precursors (halides, carbonyls and RuO₄), for each molecule of precursor, the mean absolute error was 1.57 eV (47% of the mean size) in rev-vdW-DF2, 1.59 (47%) in r²SCAN+rVV10, 1.94 (57%) in optB88-vdW and 1.76 (52%) in RPBE. Every one was too far uphill in every method, so the methods' spread doesn't show this error. VASP repeated three of them in all but RPBE, and was a further 0.05 to 0.36 eV uphill (2% to 13% of the error). In rev-vdW-DF2, 93 differences between them of over 0.3 eV (5.1 on average) were 15% off, and 95% had the right sign. So rev-vdW-DF2 missed our pass mark (0.5 eV and 15%). For 3 that burn two precursors' ligands, the mean absolute error was 5.53 eV (8.9% of the mean size) in rev-vdW-DF2, 4.46 (7.1%) in r²SCAN+rVV10, 5.67 (9.1%) in optB88-vdW and 4.88 (7.8%) in RPBE. So rev-vdW-DF2 missed our pass mark (the same).", "Against 15 barriers of small molecules on Ru, Rh, Ir and NiAl, derived from measurements (three are those of functionals that match molecular beams, one of them RPBE), the mean absolute error was 0.41 eV (46% of the mean size) in rev-vdW-DF2, 0.50 (55%) in r²SCAN+rVV10, 0.35 (39%) in optB88-vdW and 0.16 (18%) in RPBE. On average rev-vdW-DF2 put the 7 from the gas 0.56 eV (77%) too low, the 5 splittings on the surface 0.29 eV (31%) too low and the 3 recombinations 0.28 eV (22%) too high. In rev-vdW-DF2, 29 differences between them of over 0.2 eV (0.87 on average) were 58% off, and 86% had the right sign. So rev-vdW-DF2 missed our pass mark (0.2 eV and 25%, with differences under 50% off and 85% right in sign). RPBE met it. Trends between faces are barely tested. No measured case had a halogen, a precursor or a large ligand, or was on Mo or a silicide.", "Against 9 binding energies of H, O and small molecules on Ru, Rh and Ir, derived from measurements, the mean absolute error was 0.33 eV (29% of the mean size) in rev-vdW-DF2, 0.49 (43%) in r²SCAN+rVV10, 0.33 (29%) in optB88-vdW and 0.29 (25%) in RPBE. In rev-vdW-DF2, all of them were too strong. RPBE's error is mostly that of NH₃ and two alkanes, which it binds too weakly or not at all. In rev-vdW-DF2, 7 differences between them of over 0.2 eV (0.61 on average) were 25% off, and 100% had the right sign. So rev-vdW-DF2 missed our pass mark (0.2 eV and 25%, with differences under 50% off and 85% right in sign). Trends between faces are barely tested. No measured case had a halogen, a precursor or a large ligand, or was on Mo or a compound."], "this_network": {"fragments": 68, "steps": {"with a saddle": 129, "with an estimated top": 3, "left out for want of a value": 1}, "layers": 17, "left_out": ["CH2* + O* → CH* + OH*"]}, "how_steps_are_given": "Each functional's list is the reaction energy and the barrier (electronic, in eV), and log10 of the rate constant per second at 200, 300 and 400 °C. All are for the bare face, and count from reactants that lie apart, so crowding changes them. A rate is the constant times each reactant's coverage, and a landing's is for one site at its dose's pressure. The bonds and the prefactor are rev-vdW-DF2's, and the prefactor goes with the electronic barrier at 300 °C. The lists of fastest steps rank only scissions, chosen transfers and desorption, and not additions or most other reverse steps, which may be faster.", "cycle": {"simulation": "rev-vdW-DF2's at 350 °C", "outcome": "self-limited growth", "its last cycle's balance for each Rh atom, to two figures, without traces but with side reactions, which an endless supply of gas can make huge": "Rh(CH2CHCH2)3(g) + 17 N2O(g) → Rh(s) + 6.3 CO2(g) + 0.33 C2H2(g) + 0.18 HCN(g) + 1.9 CO(g) + 4.8 H2(g) + 17 N2(g) + 0.24 NO(g) + 2.2 H2O(g)", "route": "One closed route along that cycle's net flows, for one unit of Rh. Others run beside it, so its net reaction needn't be the balance.", "net": {"reaction": "Rh(CH2CHCH2)3(g) + 18 N2O(g) → Rh(s) + 9 CO2(g) + 15/2 H2(g) + 18 N2(g)", "electronic energy, and free energy at 200, 300 and 400 °C with each gas at 1 bar, in eV": {"rev-vdW-DF2": [-41.22, -53.42, -55.53, -57.69], "r²SCAN+rVV10": [-42.72, -54.92, -57.03, -59.18], "optB88-vdW": [-42.97, -55.17, -57.27, -59.43], "RPBE": [-42.93, -55.13, -57.23, -59.39]}, "agreement": "The functionals agree on the sign at 300 °C, where they differ by up to 1.74 eV, or 3% of its mean size.", "by_other_methods": {"about": "Enthalpy at 298 K, partly from measurement. The gases and the solid's free atoms are in each method, in Gaussians, with rev-vdW-DF2's vibrations. The atoms condense by their elements' measured enthalpies of sublimation (CRC Handbook, 2000), and a compound forms from its elements in rev-vdW-DF2. It has no spin–orbit coupling, whose lowering of a heavy atom would put deposition further downhill. No rate or simulation uses it. Against the tabulated enthalpies of 12 reductions of gaseous halides and oxides by H₂, the mean absolute error was 0.46 eV (20% of the mean size) in ωB97M-V, 0.55 (23%) in ωB97M(2) and 0.35 (15%) in CCSD(T). So ωB97M-V missed our pass mark (0.5 eV and 15%). On the 26 reactions by which the slabs' methods were checked, the mean absolute error was 0.72 eV (21% of the mean size) in ωB97M-V, 0.85 (25%) in ωB97M(2) and 0.32 (9.4%) in CCSD(T). On the 3 that burn ligands, the mean absolute error was 1.68 eV (2.7% of the mean size) in ωB97M-V, 1.68 (2.7%) in ωB97M(2) and 0.32 (2.1%) in CCSD(T) (on the 1 that gave a value). No scored case had Rh or Ir.", "enthalpy_at_25_°C_eV": {"CCSD(T)": -55.13, "ωB97M-V": -55.43, "ωB97M(2)": -54.28}}}, "doses": [{"dose": "Rh(CH2CHCH2)3", "sum": "Rh(CH2CHCH2)3(g) + 6 O* → Rh(s) + 3 CO2(g) + 15/2 H2(g) + 6 C*", "steps": [{"step": "Rh(CH2CHCH2)3(g) → Rh(CH2CHCH2)3*", "rev-vdW-DF2": [-2.86, 0.0, 3.7, 3.7, 3.7], "r²SCAN+rVV10": [-3.39, 0.0, 3.7, 3.7, 3.7], "optB88-vdW": [-2.84, 0.0, 3.7, 3.7, 3.7], "RPBE": [-0.22, 0.0, 0.7, 0.2, -0.1]}, {"step": "Rh(CH2CHCH2)3* → Rh(CH2CHCH2)2* + CH2CHCH2*", "rev-vdW-DF2": [-0.93, 0.0, 13.0, 13.1, 13.1], "r²SCAN+rVV10": [-1.04, 0.0, 13.0, 13.1, 13.1], "optB88-vdW": [-0.96, 0.02, 13.0, 13.1, 13.1], "RPBE": [-1.23, 0.0, 13.0, 13.1, 13.1], "bonds_at_the_saddle": "Rh–C 2.63 Å", "log10_prefactor": 13.1}, {"step": "Rh(CH2CHCH2)2* → Rh(CH2CHCH2)(CH2CHCH)* + H*", "rev-vdW-DF2": [-0.5, 0.34, 9.9, 10.4, 10.7], "r²SCAN+rVV10": [-0.62, 0.27, 10.7, 11.0, 11.3], "optB88-vdW": [-0.41, 0.45, 8.8, 9.4, 9.9], "RPBE": [-0.34, 0.49, 8.4, 9.1, 9.6], "bonds_at_the_saddle": "C–H 1.39 Å", "log10_prefactor": 13.4}, {"step": "Rh(CH2CHCH2)(CH2CHCH)* → Rh(CH2CHCH2)* + CH2CHCH*", "rev-vdW-DF2": [0.38, 0.4, 9.1, 9.8, 10.4], "r²SCAN+rVV10": [0.45, 0.46, 8.5, 9.4, 10.0], "optB88-vdW": [0.4, 0.43, 8.8, 9.6, 10.2], "RPBE": [0.1, 0.2, 11.3, 11.6, 11.9], "bonds_at_the_saddle": "Rh–C 3.12 Å", "log10_prefactor": 13.4}, {"step": "Rh(CH2CHCH2)* → Rh* + CH2CHCH2*", "rev-vdW-DF2": [0.16, 0.38, 8.5, 9.1, 9.5], "r²SCAN+rVV10": [0.1, 0.34, 9.0, 9.5, 9.8], "optB88-vdW": [0.17, 0.41, 8.1, 8.8, 9.2], "RPBE": [0.56, 0.82, 3.8, 5.2, 6.2], "bonds_at_the_saddle": "Rh–C 2.18 Å", "log10_prefactor": 12.4}, {"step": "CH2CHCH2* → CH2CHCH* + H*", "times": "2", "rev-vdW-DF2": [0.06, 0.53, 8.2, 9.0, 9.5], "r²SCAN+rVV10": [0.0, 0.5, 8.6, 9.3, 9.8], "optB88-vdW": [0.17, 0.66, 6.9, 7.9, 8.6], "RPBE": [0.19, 0.68, 6.7, 7.7, 8.4], "bonds_at_the_saddle": "C–H 1.60 Å", "log10_prefactor": 13.7}, {"step": "CH2CHCH* → CH2CHC* + H*", "times": "3", "rev-vdW-DF2": [-0.22, 0.32, 10.7, 11.1, 11.4], "r²SCAN+rVV10": [-0.28, 0.3, 10.9, 11.3, 11.5], "optB88-vdW": [-0.15, 0.4, 9.9, 10.4, 10.8], "RPBE": [-0.17, 0.38, 10.1, 10.6, 11.0], "bonds_at_the_saddle": "C–H 1.57 Å", "log10_prefactor": 13.9}, {"step": "CH2CHC* → CHCHC* + H*", "times": "3", "rev-vdW-DF2": [0.02, 0.55, 8.4, 9.2, 9.8], "r²SCAN+rVV10": [-0.09, 0.49, 9.1, 9.8, 10.3], "optB88-vdW": [0.13, 0.66, 7.2, 8.2, 9.0], "RPBE": [0.15, 0.68, 7.0, 8.1, 8.9], "bonds_at_the_saddle": "C–H 1.58 Å", "log10_prefactor": 14.1}, {"step": "CHCHC* → CCHC* + H*", "times": "3", "rev-vdW-DF2": [0.23, 0.75, 6.4, 7.6, 8.4], "r²SCAN+rVV10": [0.19, 0.75, 6.4, 7.6, 8.4], "optB88-vdW": [0.32, 0.84, 5.5, 6.8, 7.8], "RPBE": [0.29, 0.81, 5.8, 7.1, 8.0], "bonds_at_the_saddle": "C–H 1.63 Å", "log10_prefactor": 14.2}, {"step": "CCHC* → CHC* + C*", "times": "3", "rev-vdW-DF2": [-0.02, 1.13, 2.1, 4.2, 5.6], "r²SCAN+rVV10": [-0.18, 1.13, 2.2, 4.2, 5.6], "optB88-vdW": [0.04, 1.13, 2.2, 4.2, 5.6], "RPBE": [0.07, 1.18, 1.6, 3.7, 5.2], "bonds_at_the_saddle": "C–C 2.15 Å", "log10_prefactor": 14.1}, {"step": "CHC* → C2* + H*", "times": "3", "rev-vdW-DF2": [0.56, 1.32, 0.6, 2.9, 4.5], "r²SCAN+rVV10": [0.49, 1.31, 0.7, 2.9, 4.5], "optB88-vdW": [0.6, 1.36, 0.2, 2.6, 4.2], "RPBE": [0.59, 1.35, 0.3, 2.6, 4.2], "bonds_at_the_saddle": "C–H 1.63 Å", "log10_prefactor": 14.5}, {"step": "C2* + O* → CCO*", "times": "3", "rev-vdW-DF2": [-0.94, 1.74, -5.4, -2.2, 0.1], "r²SCAN+rVV10": [-0.73, 1.91, -7.2, -3.7, -1.2], "optB88-vdW": [-1.03, 1.75, -5.5, -2.2, 0.0], "RPBE": [-1.34, 1.74, -5.4, -2.2, 0.1], "bonds_at_the_saddle": "C–O 1.86 Å", "log10_prefactor": 13.1}, {"step": "CCO* → CO* + C*", "times": "3", "rev-vdW-DF2": [-0.75, 0.52, 7.6, 8.5, 9.1], "r²SCAN+rVV10": [-0.97, 0.41, 8.7, 9.4, 9.9], "optB88-vdW": [-0.66, 0.58, 6.9, 7.9, 8.6], "RPBE": [-0.54, 0.6, 6.7, 7.7, 8.5], "bonds_at_the_saddle": "C–C 1.84 Å", "log10_prefactor": 13.0}, {"step": "CO* + O* → CO2*", "times": "3", "rev-vdW-DF2": [0.95, 1.43, -2.1, 0.6, 2.5], "r²SCAN+rVV10": [1.12, 1.54, -3.2, -0.3, 1.7], "optB88-vdW": [0.86, 1.39, -1.6, 1.0, 2.9], "RPBE": [0.38, 1.36, -1.2, 1.3, 3.1], "bonds_at_the_saddle": "O–C 1.78 Å", "log10_prefactor": 13.2}, {"step": "CO2* → CO2(g)", "times": "3", "rev-vdW-DF2": [0.17, 0.17, 12.3, 12.4, 12.5], "r²SCAN+rVV10": [0.27, 0.27, 11.3, 11.6, 11.8], "optB88-vdW": [0.23, 0.23, 11.7, 11.9, 12.1], "RPBE": [-0.11, 0.0, 13.0, 13.1, 13.1], "log10_prefactor": 14.0}, {"step": "2 H* → H2*, with no saddle by assumption", "times": "15/2", "note": "Many starts of H2* fell apart as they relaxed on the learned potential PET-MAD, so the simulation lets it split and rejoin with no saddle, beside any path that has one. DFT didn't test that.", "reaction_energy_eV": {"rev-vdW-DF2": 0.57, "r²SCAN+rVV10": 0.62, "optB88-vdW": 0.53, "RPBE": 0.53}}, {"step": "H2* → H2(g)", "times": "15/2", "rev-vdW-DF2": [0.47, 0.47, 9.4, 10.2, 10.7], "r²SCAN+rVV10": [0.65, 0.65, 7.4, 8.6, 9.3], "optB88-vdW": [0.39, 0.39, 10.3, 10.9, 11.3], "RPBE": [0.22, 0.22, 12.0, 12.3, 12.6], "log10_prefactor": 14.3}, {"step": "Rh* → Rh(s)", "reaction_energy_eV": {"rev-vdW-DF2": -1.55, "r²SCAN+rVV10": -1.62, "optB88-vdW": -1.47, "RPBE": -1.36}}]}, {"dose": "N2O", "sum": "18 N2O(g) + 6 C* → 6 CO2(g) + 18 N2(g) + 6 O*", "steps": [{"step": "N2O(g) → N2O*", "times": "18", "rev-vdW-DF2": [-0.6, 0.0, 5.1, 5.0, 5.0], "r²SCAN+rVV10": [-0.79, 0.0, 5.1, 5.0, 5.0], "optB88-vdW": [-0.57, 0.0, 5.1, 5.0, 5.0], "RPBE": [0.22, 0.22, -0.8, -0.3, 0.1]}, {"step": "N2O* → N2* + O*", "times": "18", "rev-vdW-DF2": [-2.52, 0.21, 11.7, 12.1, 12.3], "r²SCAN+rVV10": [-2.7, 0.24, 11.3, 11.8, 12.1], "optB88-vdW": [-2.65, 0.1, 12.8, 13.0, 13.1], "RPBE": [-2.58, 0.17, 12.1, 12.4, 12.6], "bonds_at_the_saddle": "N–O 1.54 Å", "log10_prefactor": 13.9}, {"step": "N2* → N2(g)", "times": "18", "rev-vdW-DF2": [0.64, 0.64, 9.1, 10.1, 10.8], "r²SCAN+rVV10": [0.76, 0.76, 7.8, 9.0, 9.9], "optB88-vdW": [0.63, 0.63, 9.2, 10.2, 10.9], "RPBE": [0.21, 0.21, 13.0, 13.1, 13.1], "log10_prefactor": 15.7}, {"step": "C* + O* → CO*", "times": "6", "rev-vdW-DF2": [-0.96, 1.84, -6.1, -2.7, -0.3], "r²SCAN+rVV10": [-0.79, 2.03, -8.2, -4.4, -1.8], "optB88-vdW": [-1.0, 1.84, -6.1, -2.7, -0.3], "RPBE": [-1.24, 1.8, -5.7, -2.4, 0.0], "bonds_at_the_saddle": "C–O 1.86 Å", "log10_prefactor": 13.5}, {"step": "CO* + O* → CO2*", "times": "6", "values": "as above"}, {"step": "CO2* → CO2(g)", "times": "6", "values": "as above"}]}]}, "competing_reactions": {"fastest_steps_of_each_reactant_and_ligand": {"Rh(CH2CHCH2)3*": [{"step": "Rh(CH2CHCH2)3* → Rh(CH2CHCH2)2* + CH2CHCH2*", "values": "as above"}, {"step": "Rh(CH2CHCH2)3* → Rh(CH2CHCH2)2(CH2CHCH)* + H*", "rev-vdW-DF2": [-0.78, 0.2, 11.9, 12.2, 12.3], "r²SCAN+rVV10": [-0.87, 0.2, 11.9, 12.1, 12.3], "optB88-vdW": [-0.7, 0.23, 11.5, 11.8, 12.0], "RPBE": [-0.73, 0.22, 11.7, 12.0, 12.2], "bonds_at_the_saddle": "C–H 1.56 Å", "log10_prefactor": 13.9}, {"step": "Rh(CH2CHCH2)3* + H* → Rh(CH2CHCH2)2* + CH3CHCH2*", "note": "Its top isn't a converged saddle, but is held where a learned potential's was.", "rev-vdW-DF2": [-0.54, 0.28, 11.2, 11.8, 12.2], "r²SCAN+rVV10": [-0.57, 0.31, 10.8, 11.5, 12.0], "optB88-vdW": [-0.65, 0.24, 11.6, 12.2, 12.6], "RPBE": [-1.05, 0.05, 13.0, 13.1, 13.1], "log10_prefactor": 14.3}, {"step": "Rh(CH2CHCH2)3* → Rh(CH2CHCH2)3(g)", "rev-vdW-DF2": [2.86, 2.86, -12.1, -6.6, -2.8], "r²SCAN+rVV10": [3.39, 3.39, -17.6, -11.2, -6.8], "optB88-vdW": [2.84, 2.84, -11.9, -6.5, -2.7], "RPBE": [0.22, 0.22, 13.0, 13.1, 13.1], "log10_prefactor": 18.5}], "N2O*": [{"step": "N2O* → N2* + O*", "values": "as above"}, {"step": "N2O* → N2O(g)", "rev-vdW-DF2": [0.6, 0.6, 10.1, 11.2, 11.9], "r²SCAN+rVV10": [0.79, 0.79, 8.1, 9.5, 10.5], "optB88-vdW": [0.57, 0.57, 10.4, 11.4, 12.1], "RPBE": [-0.22, 0.0, 13.0, 13.1, 13.1], "log10_prefactor": 16.5}, {"step": "N2O* → NO* + N*", "rev-vdW-DF2": [-1.91, 0.2, 10.8, 11.1, 11.3], "r²SCAN+rVV10": [-2.05, 0.16, 11.2, 11.4, 11.6], "optB88-vdW": [-1.86, 0.19, 10.8, 11.1, 11.3], "RPBE": [-1.74, 0.37, 8.9, 9.6, 10.0], "bonds_at_the_saddle": "N–N 1.62 Å", "log10_prefactor": 12.8}], "CH2CHCH2*": [{"step": "CH2CHCH2* → CH2CHCH* + H*", "values": "as above"}, {"step": "CH2CHCH2* + O* → CH2CHCH* + OH*", "rev-vdW-DF2": [0.35, 1.48, -1.2, 1.3, 3.0], "r²SCAN+rVV10": [0.28, 1.54, -1.8, 0.8, 2.6], "optB88-vdW": [0.43, 1.61, -2.6, 0.1, 2.0], "RPBE": [0.49, 1.65, -3.0, -0.2, 1.7], "bonds_at_the_saddle": "C–H 1.45 Å, H–O 1.30 Å", "log10_prefactor": 14.3}]}, "the_precursor_alone": {"about": "One dose and purge of the precursor on the clean face at 400 °C, in rev-vdW-DF2's simulation.", "gases_given_off_less_taken_up_per_nm2": {"H2(g)": 9.4, "C2H2(g)": 1.9, "Rh(CH2CHCH2)3(g)": -1.7}, "left_on_each_nm2": {"CCHC*": 3.6, "C2*": 0.53, "C*": 0.11}, "one_of_its_routes": "Rh(CH2CHCH2)3(g) → Rh(s) + 3 CCHC* + 6 H2(g)", "steps": [{"step": "Rh(CH2CHCH2)3(g) → Rh(CH2CHCH2)3*", "values": "as above"}, {"step": "Rh(CH2CHCH2)3* → Rh(CH2CHCH2)2* + CH2CHCH2*", "values": "as above"}, {"step": "Rh(CH2CHCH2)2* → Rh(CH2CHCH2)(CH2CHCH)* + H*", "values": "as above"}, {"step": "Rh(CH2CHCH2)(CH2CHCH)* → Rh(CH2CHCH2)* + CH2CHCH*", "values": "as above"}, {"step": "Rh(CH2CHCH2)* → Rh* + CH2CHCH2*", "values": "as above"}, {"step": "CH2CHCH2* → CH2CHCH* + H*", "times": "2", "values": "as above"}, {"step": "CH2CHCH* → CH2CHC* + H*", "times": "3", "values": "as above"}, {"step": "CH2CHC* → CHCHC* + H*", "times": "3", "values": "as above"}, {"step": "CHCHC* → CCHC* + H*", "times": "3", "values": "as above"}, {"step": "2 H* → H2*, with no saddle by assumption", "times": "6", "values": "as above"}, {"step": "H2* → H2(g)", "times": "6", "values": "as above"}, {"step": "Rh* → Rh(s)", "values": "as above"}]}, "by_thermodynamics": {"about": "Each reactant's most favourable overall reaction by itself or with the film, whatever its rate, among the calculated solids and this network's gases, by rev-vdW-DF2's free energy at 300 °C.", "Rh(CH2CHCH2)3": {"reaction": "Rh(CH2CHCH2)3(g) → Rh(s) + 21/4 C(s) + 15/4 CH4(g)", "electronic energy, and free energy at 200, 300 and 400 °C with each gas at 1 bar, in eV": {"rev-vdW-DF2": [-5.27, -6.95, -7.27, -7.58], "r²SCAN+rVV10": [-5.4, -7.09, -7.41, -7.71], "optB88-vdW": [-5.31, -6.99, -7.31, -7.62], "RPBE": [-4.77, -6.46, -6.78, -7.08]}, "agreement": "The functionals agree on the sign at 300 °C, where they differ by up to 0.63 eV, or 9% of its mean size."}, "N2O": {"reaction": "1/2 Rh(s) + N2O(g) → 1/2 RhO2(s) + N2(g)", "electronic energy, and free energy at 200, 300 and 400 °C with each gas at 1 bar, in eV": {"rev-vdW-DF2": [-1.69, -1.63, -1.61, -1.59], "r²SCAN+rVV10": [-1.93, -1.86, -1.84, -1.83], "optB88-vdW": [-1.89, -1.82, -1.8, -1.79], "RPBE": [-1.31, -1.25, -1.23, -1.21]}, "agreement": "The functionals agree on the sign at 300 °C, where they differ by up to 0.61 eV, or 38% of its mean size."}}, "decomposition_in_the_gas": {"method": "Single points in Gaussian bases in our DFT code, on PBE0-D3(BJ) structures, for the single steps that a search with the learned potential OrbMol-v2 found likeliest. Saddles have transition-state theory's rates, and bonds that break without one a ceiling, from rejoining at every collision. The rates are for 10 Pa of the vapour in 100 Pa of N2, and are forward ones alone, so less is lost where the products rejoin. Surfaces, chains and routes of several steps aren't counted, and can be far faster. Against 5 measured rates of silanes' and aluminium alkyls' eliminations at high pressure, the rates were off by a mean factor of 18.1 in ωB97M-V, 19.8 in PBE0-D3(BJ) and 86.0 in r²SCAN-D4. As free-energy barriers, in ωB97M-V, 8 differences between them of over 0.2 eV (0.68 on average) were 29% off, and 100% had the right sign. So ωB97M-V missed our pass mark (tenfold, with differences under 50% off and 85% right in sign). No transition metal's rate was checked, nor the slowing at low pressure. These rates aren't in the simulation.", "Rh(CH2CHCH2)3": {"fastest_at_400_°C": "Rh(CH2CHCH2)3 → Rh(CH2CHCH2)2 + CH2CHCH2", "doubts": ["Some of these results are doubtful; see the notes after them."], "log10 of a ceiling on the calculated channels' forward rate per second at 200, 300 and 400 °C": {"ωB97M-V": [-1.8, 1.6, 3.9], "PBE0-D3(BJ)": [-2.3, 1.6, 4.2], "r²SCAN-D4": [-3.0, 1.0, 3.7], "ωB97M(2)": [-7.4, -2.7, 0.6], "CCSD(T)": [-5.3, -1.0, 2.1]}, "notes_on_the_results": {"doubts": ["The total lacks Rh(CH2CHCH2)3 → RhH(CH2CHCH2)2 + CH2CCH2, which has no rate but may be faster.", "ωB97M-V's energy of Rh(CH2CHCH2)3 → Rh(CH2CHCH2)2 + CH2CHCH2 is 34 kJ/mol below CCSD(T)'s 261 (both electronic), so the main value is unsure.", "The energy of Rh(CH2CHCH2)3 → Rh(CH2CHCH2)2 + CH2CHCH2 by ωB97M(2) lies 51 kJ/mol outside the other functionals' 221 to 227 (all electronic). Either side may be wrong."]}}, "N2O": {"fastest_at_400_°C": "N2O → N2 + O", "doubts": ["Some of these results are doubtful; see the notes after them."], "log10 of a ceiling on the calculated channels' forward rate per second at 200, 300 and 400 °C": {"ωB97M-V": [-8.2, -5.2, -3.2], "PBE0-D3(BJ)": [-12.3, -8.5, -5.9], "r²SCAN-D4": [-14.2, -10.2, -7.3], "ωB97M(2)": [-8.5, -5.5, -3.4], "CCSD(T)": [-7.4, -4.6, -2.6]}, "notes_on_the_results": {"doubts": ["The fastest channel, N2O → N2 + O, needs a change of spin, so its real rate may be lower by many powers of ten."]}}}}, "simulated_growth": {"about": "Simulated every 25 °C. Growth is the metal's atoms a nm² in the last cycle, and counts from 0.15. It's unlimited, as in chemical vapour deposition, if it's over 30 or if a dose of the precursor by itself still deposits over a quarter as much after 200 to 1,900 s of it, on the shared steps, which lack any traps or routes that this cycle's add. That deposit may then still be changing, by tenfold or more. What one reactant deposits otherwise is named at about that share, and etching is a net loss of the metal. Such rates assume an endless supply of gas. Self-limited growth needn't be saturated, since the cycle may clear the residues that stop a reactant by itself. A window is where growth is self-limited, the metal's share of the deposit is within 9 at.% of the film's, the precursor doesn't go on depositing with its residues, and no foreign solid is named. One is named only if it's favoured at the end of every dose (in unlimited growth, of the precursor's), among the elements and the incomplete set of compounds, nearly all binary, that were calculated. The face also has to hold over one atom a nm² of each of its foreign elements, even if only in whole ligands, so a solid may be favoured within a window too. Of several, the one that gains most for each of its atoms is named, though another may be more stable. Wherever growth passed those tests as self-limited, up to five cycles were also run with the precursor's dose 100 times as long, and likewise with that of any co-reactant with Al or Zn. The precursor's part of a deposit is its metal, and that co-reactant's is all the rest. Unless that part was then under 4.5 atoms a nm², or under 7.5 times the usual growth, whole runs followed with the dose 10 and 100 times as long, and one that swings gives its mean. A rise from one length to the next is steep if each usual dose's length adds over 0.15 atoms a nm², and over a quarter of the usual growth. Growth doesn't count as self-limited where that part passes 45 atoms a nm² (80 for the precursor on a metal, with a co-reactant of Si or B, or with one of Al or Zn where the precursor alone deposits under 0.15) with or after a steep rise, even if it then levels off. Where the hundredfold dose gave under 45, but over 13.5 and over 22.5 times the usual growth, a dose 1,000 times as long was run too, which counts only if its own rise is steep. All those runs start from the clean face, which a longer dose can poison sooner, so a rise can be missed. The amounts are given up to 400 °C, and not for the further runs. All four functionals put every checked deposition from a halide, a carbonyl or RuO4 too far uphill, by about half of its enthalpy's mean size, so a lack of growth, or etching, may be false even where they agree.", "doubt": "As the precursor lands, a ligand already lets go of much of its hold on the metal, so its binding includes that, and its first barriers aren't those of the whole molecule. Whether a search finds such a form is partly chance, and can make similar precursors' binding differ by over 2 eV. The precursor's carbon has no sink in the model's main runs, so any that stays shuts the face, and limits the growth by assumption. A lack of deposition by the precursor alone, or a window's upper end, is therefore no sign that it's stable. In the other limit, if its carbon can also become graphite with no barrier, which may be too easy, the precursor alone first goes on depositing at 175 °C in rev-vdW-DF2. Only bare C atoms and chains become graphite, so any other fragments can jam the face, and delay that by over 100 K.", "rev-vdW-DF2": {"outcomes": {"50 to 200 °C": "no growth of Rh, with solid C favoured", "225 to 250 °C": "self-limited growth, with solid C favoured", "275 to 400 °C": "self-limited growth", "425 to 650 °C": "unlimited growth, with solid C favoured"}, "°C": [100, 150, 200, 250, 300, 350, 400], "Rh in a cycle": [0, 0, 0.061, 0.99, 1.5, 1.8, 2.6], "Rh from the precursor alone, with no sink for its carbon": [0, 0, 0, 0, 0.0053, 0.045, 0.34], "Rh from the precursor alone, if its residues can form solids, and its carbon graphite, with no barrier": [0, 0, 1.4, 2.3, 20, 260, 140000], "atoms a nm² in a cycle with longer doses of Rh(CH2CHCH2)3": {"375 °C": {"times as long": [1, 10, 100], "Rh": [2.2, 3.8, 18]}, "400 °C": {"times as long": [1, 10, 100], "Rh": [2.6, 6.1, 41]}}, "still_changing_in_the_last_cycle": "225 to 250 °C", "C left in broken ligands by its first dose": [12, 12, 12, 12, 12, 12, 12], "at_200_°C_where_the_cycles_give_no_growth": {"left_on_each_nm2": {"O*": 6.8, "CCHC*": 3.7, "NO*": 0.67, "N*": 0.35}, "most_limiting_step": "CHC* + O* → CHCO*, in the dose and purge of N2O. Its barrier on the bare face is 1.61 eV. Made ten times faster both ways, it raises the growth a few cycles later from 0.06 to 0.24, the most of 42 tried that pile up no residue. Over the last 20 of 200 more cycles the mean growth is 0.16 with that haste, and 0.057 without."}}, "r²SCAN+rVV10": {"outcomes": {"50 to 225 °C": "no growth of Rh, with solid C favoured", "250 to 275 °C": "self-limited growth, with solid C favoured", "300 to 450 °C": "self-limited growth", "475 to 650 °C": "unlimited growth, with solid C favoured"}, "°C": [100, 150, 200, 250, 300, 350, 400], "Rh in a cycle": [0, 0, 0.024, 0.35, 1.4, 1.6, 1.9], "Rh from the precursor alone, with no sink for its carbon": [0, 0, 0, 0, 0, 0.01, 0.074], "Rh from the precursor alone, if its residues can form solids, and its carbon graphite, with no barrier": [0, 0, 1.4, 1.6, 7.0, 75, 140000], "C left in broken ligands by its first dose": [12, 12, 12, 12, 12, 12, 12], "at_225_°C_where_the_cycles_give_no_growth": {"left_on_each_nm2": {"O*": 6.5, "CCHC*": 3.6, "NO*": 0.7, "N*": 0.62}, "most_limiting_step": "CHC* + O* → CHCO*, in the dose and purge of N2O. Its barrier on the bare face is 1.78 eV. Made ten times faster both ways, it raises the growth a few cycles later from 0.081 to 0.19, the most of 40 tried that pile up no residue. Over the last 20 of 200 more cycles the mean growth is 0.18 with that haste, and 0.081 without."}}, "optB88-vdW": {"outcomes": {"50 to 175 °C": "no growth of Rh, with solid C favoured", "200 to 225 °C": "self-limited growth, with solid C favoured", "250 to 300 °C": "self-limited growth", "325 to 650 °C": "unlimited growth, with solid C favoured"}, "°C": [100, 150, 200, 250, 300, 350, 400], "Rh in a cycle": [0, 0.015, 0.37, 1.4, 2.0, 4.4, 7.8], "Rh from the precursor alone, with no sink for its carbon": [0, 0, 0, 0.029, 0.4, 2.7, 5.5], "Rh from the precursor alone, if its residues can form solids, and its carbon graphite, with no barrier": [0, 0.0058, 1.4, 3.6, 43, 470, 140000], "atoms a nm² in a cycle with longer doses of Rh(CH2CHCH2)3": {"275 °C": {"times as long": [1, 10, 100], "Rh": [1.6, 2.8, 14]}, "300 °C": {"times as long": [1, 10, 100], "Rh": [2.0, 5.7, 42]}}, "C left in broken ligands by its first dose": [12, 12, 12, 12, 12, 12, 12], "at_175_°C_where_the_cycles_give_no_growth": {"left_on_each_nm2": {"O*": 7.8, "CCHC*": 3.5, "CH*": 0.65, "C*": 0.065}, "most_limiting_step": "CHC* + O* → CHCO*, in the dose and purge of N2O. Its barrier on the bare face is 1.57 eV. Made ten times faster both ways, it raises the growth a few cycles later from 0.098 to 0.31, the most of 40 tried that pile up no residue. Over the last 20 of 200 more cycles the mean growth is 0.31 with that haste, and 0.098 without."}}, "RPBE": {"outcomes": {"50 to 275 °C": "no growth of Rh, with solid C favoured", "300 to 350 °C": "self-limited growth, with solid C favoured", "375 to 650 °C": "self-limited growth"}, "°C": [100, 150, 200, 250, 300, 350, 400], "Rh in a cycle": [0, 0, 0, 0.024, 0.22, 0.35, 0.49], "Rh from the precursor alone, with no sink for its carbon": [0, 0, 0, 0, 0, 0.011, 0.046], "Rh from the precursor alone, if its residues can form solids, and its carbon graphite, with no barrier": [0, 1.1, 20, 34, 22, 16, 11], "atoms a nm² in a cycle with longer doses of Rh(CH2CHCH2)3": {"400 °C": {"times as long": [1, 10, 100], "Rh": [0.49, 1.5, 5.4]}}, "C left in broken ligands by its first dose": [9.2, 7.8, 5.4, 4.3, 4.0, 3.9, 3.8], "at_275_°C_where_the_cycles_give_no_growth": {"left_on_each_nm2": {"O*": 3.7, "C*": 1.8, "CCHC*": 1.6, "C2*": 0.19}, "most_limiting_step": "C2H2* → C2H2(g), in the dose and purge of Rh(CH2CHCH2)3. Its barrier on the bare face is 2.10 eV. Made ten times faster both ways, it raises the growth a few cycles later from 0.089 to 0.21, the most of 24 tried that pile up no residue. Over the last 20 of 200 more cycles the mean growth is 0.21 with that haste, and 0.089 without."}}, "rev-vdW-DF2, if every adsorbate crowds every other": {"50 to 250 °C": "no growth of Rh, with solid C favoured", "275 °C": "self-limited growth, with solid C favoured", "300 °C": "self-limited growth", "325 to 400 °C": "no growth of Rh, with solid RhO2 favoured", "425 to 450 °C": "self-limited growth", "475 to 650 °C": "unlimited growth, with solid C favoured"}}, "one_simulated_cycle": {"about": "Cycle 6 of rev-vdW-DF2's simulation at 350 °C, on each nm². Only the largest amounts are given.", "doses": [{"dose": "Rh(CH2CHCH2)3", "gases_given_off_less_taken_up": {"H2(g)": 8.8, "CO(g)": 3.3, "H2O(g)": 2.5, "Rh(CH2CHCH2)3(g)": -1.8, "CO2(g)": 0.74, "C2H2(g)": 0.61, "HCN(g)": 0.24}, "left_after_its_purge": {"CCHC*": 3.5, "O*": 1.1, "C*": 0.56, "C2*": 0.079, "CH*": 0.054}}, {"dose": "N2O", "gases_given_off_less_taken_up": {"N2O(g)": -31, "N2(g)": 31, "CO2(g)": 11, "H2O(g)": 1.6, "NO(g)": 0.43, "H2(g)": 0.1, "HCN(g)": 0.089}, "left_after_its_purge": {"O*": 8.3, "CN*": 0.24}}]}, "simulated_window_up_to_400_°C": {"rev-vdW-DF2": "275 to 400 °C", "r²SCAN+rVV10": "300 to 400 °C", "optB88-vdW": "250 to 300 °C", "RPBE": "375 to 400 °C", "agreement": "All have one, but no temperature is in all of them.", "rev-vdW-DF2, if every adsorbate crowds every other": "300 °C", "rev-vdW-DF2, if the steps whose tops weren't found have no barrier": "275 to 400 °C", "what the precursor's own deposition leaves of each window if its carbon can also become graphite with no barrier": {"rev-vdW-DF2": "none", "r²SCAN+rVV10": "none", "optB88-vdW": "none", "RPBE": "none"}, "caveat": "Within rev-vdW-DF2's window, a long dose of the precursor by itself favours solid C. It might go on decomposing on that solid, which the model can't show, so a real window may end far lower.", "solids_within_a_cycle": "At 350 °C rev-vdW-DF2 favours solid C after Rh(CH2CHCH2)3, by 1.14 eV an atom; and RhO2 after N2O, by 0.07 eV an atom. The model keeps such atoms on top, for another dose to remove, so a real film may be less pure, or that solid.", "self-limited growth, without the window's other conditions": {"rev-vdW-DF2": "225 to 400 °C", "r²SCAN+rVV10": "250 to 400 °C", "optB88-vdW": "200 to 300 °C", "RPBE": "300 to 400 °C"}}}